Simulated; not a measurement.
{"formula": "ZrAg", "space_group": "P4/nmm", "property": "surface energy and work function", "of": {"face": "(1 0 1)", "terminations": ["Zr, with Zr at 0.65 Å beneath it as cut", "Ag, with Ag at 0.85 Å beneath it as cut"]}, "method": {"name": "r²SCAN on a slab", "program": "dft", "known_error": "In our r²SCAN tests, work functions were 0.2 eV too low on average and up to 0.7 (37 faces of 16 crystals), and five elements' mean surface energies within 21% of measurement; compounds' are untested."}, "notes": ["The surface stress is rough: in our test on one face of a metal, it went from 0.8 to 1.9 N/m with the mesh and the thickness.", "The cut breaks 23.1 Zr–Ag (2.94 to 3.51 Å), 15.4 Zr–Zr (3.11 to 3.48 Å) and 7.7 Ag–Ag (2.88 Å) bonds per nm², for the two new faces together.", "The slab's two sides differ, so its energy and stress are their means, and any pair of numbers is in the order of the terminations.", "The slab is bare and stoichiometric. A learned potential (PET-OMat) chose its cut and starting positions, from which r²SCAN relaxed it, with its middle held. A reconstruction may have been missed, and no other thickness was tried."], "values": {"mean_surface_energy_J_per_m2": 1.76, "work_function_eV": [3.48, 3.99], "mean_tensile_surface_stress_averaged_over_directions_N_per_m": 1.9, "outer_atoms_move_out_from_slab_middle_A": [{"Zr": -0.15}, {"Ag": -0.11}]}, "structure": {"origin_choice": 2, "cell": {"a": 3.48, "c": 6.607}, "sites": [["Zr", "2c", 0.25, 0.25, 0.1443], ["Ag", "2c", 0.25, 0.25, 0.6128]], "relaxed_in": "r²SCAN", "starting_structure": "a measured one from the Crystallography Open Database", "slab": {"atoms": 20, "thickness_A": 15.4, "surface_cell": {"a": 3.48, "b": 7.47, "gamma": 90.0}}}, "ground_state": {"method": "r²SCAN", "program": "dft", "energy_above_hull_meV_per_atom": 0, "magnetic_order": "none"}, "notes_on_the_results": {"notes": ["Another cut of this face gives 1.78 J/m², as the mean of its two sides.", "Another cut of this face gives 1.77 J/m²."]}, "run_times": {"this_property": ["The learned potential PET-OMat, first guess at the structure, which DFT may not use (4 atoms): 9 s on 4 vCPUs (AMD EPYC).", "The learned potential PET-OMat, screening and relaxations of candidate slabs, 3 runs (at most 112 atoms): from 22 s (1 face) to 1.7 min (14 faces) on 16 vCPUs, summing to 2.5 min.", "r²SCAN relaxation in a fixed cell (8 atoms, 121 k-points, cell with vacuum, 3 steps): 17 s on 4 vCPUs (AMD EPYC).", "r²SCAN relaxation in a fixed cell, 5 runs (cell with vacuum, 5 steps): from 19 s (16 atoms, 66 k-points) to 1.7 min (40 atoms, 33 k-points) on 16 vCPUs (AMD EPYC), summing to 4.6 min.", "r²SCAN single point, 6 runs: from 12 s (4 atoms, 2,560 k-points) to 45 s (8 atoms, 1,408 k-points) on 4 vCPUs (AMD EPYC), summing to 2.8 min.", "r²SCAN single point, 5 runs (cell with vacuum): from 21 s (16 atoms, 144 k-points) to 1.9 min (40 atoms, 64 k-points) on 16 vCPUs (AMD EPYC), summing to 5.5 min.", "Together these used 3.6 vCPU-hours.", "These runs were for 6 cuts of its faces together."]}}